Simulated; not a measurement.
{"formula": "NaHgAs", "space_group": "Fddd", "property": "Bader charges", "method": {"name": "r²SCAN+rVV10, with Bader's analysis of the density", "program": "our DFT code", "known_error": "In our tests on over 100 crystals, our DFT code's and VASP's mean charges of an element differed by 0.01 e in the median, and by about 0.3 e at most, in perchlorates, where our DFT code's match a calculation with all the electrons."}, "notes": ["A Bader charge is not an oxidation state: in a salt it's usually smaller, and in an alloy it also counts how the atoms share the space.", "Our own script averages the atoms' charges, and gives any maximum of the density on a bond between two like atoms of a non-metal or metalloid to those atoms.", "The values leave out spin–orbit coupling.", "The remaining notes are on the crystal's structure and ground state.", "Without spin–orbit coupling, a narrow gap in r²SCAN+rVV10 of a compound of Sb, Te, Hg or Tl can be too wide as well as too narrow."], "caution": "The crystal's structure or ground state is in some doubt; see the notes after the results.", "structure": {"origin_choice": 2, "cell": {"a": 10.118, "b": 10.224, "c": 12.827}, "sites": [["Na", "16g", 0.125, 0.125, 0.488], ["Hg", "16c", 0, 0, 0], ["As", "16f", 0.125, 0.3921, 0.125]], "relaxed_in": "r²SCAN+rVV10", "starting_structure": "a calculated one from the Open Quantum Materials Database"}, "values": {"mean_charges_e": {"Na": 0.82, "Hg": 0.0, "As": -0.83}, "mean_basin_volumes_Å3": {"Na": 10.4, "Hg": 33.7, "As": 38.8}}, "ground_state": {"method": "r²SCAN+rVV10", "program": "our DFT code", "energy_above_hull_meV_per_atom": 20, "magnetic_order": "none"}, "notes_on_the_results": {"notes": ["The remaining notes are on the crystal's structure and ground state.", "Another structure of this formula, one built by analogy with a form of NaCdAs, in space group Pnma, lies 6 meV per atom below the crystal."]}, "run_times": {"this_property": ["Our DFT code, r²SCAN+rVV10 single point with Bader charges (12 atoms, 128 k-points): 46 s on 4 vCPUs (Intel Xeon)."]}}